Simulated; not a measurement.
{"formula": "V5CrGa2", "space_group": "P-4m2", "property": "magnetic ground state among collinear orders", "method": {"name": "r²SCAN", "program": "dft", "known_error": "On metals of V to Ni other than oxides and halides in our tests, it told rightly whether a magnet has a net moment or is an antiferromagnet in 82 of 96, made strong magnets' net moments 14% too large on average, and gave moments to 13 of 22 that have no magnetic order. Its competing phases and elements may have used any of our builds. Put on one zero, their energies agreed within 0.13 meV per atom in nine of ten, but about one magnetic run in fifty ended in another state."}, "notes": ["The moments are spins alone, and a site's is that within a sphere whose radius is about 0.4 of its atom's shortest bond.", "A label such as V1 counts that element's sites, in the structure's order.", "Moments that are too large can reverse the polarisation's sign, as they do in iron.", "r²SCAN puts the magnetic metals Cr, Fe and Co too low in energy beside many of their compounds, so one that has been made can seem unstable, most of all where that element is among its competing phases.", "In our tests r²SCAN made most magnetic metals' net moments too large, a few by over half. A weak moment can be several times too large, and even a large one may not be real.", "r²SCAN's large moments on V made several metals' volumes over 5% too large in our tests."], "caution": "Some of these results are doubtful; see the notes after them.", "values": {"magnetic_order": "ferrimagnetic", "kind_of_order_is_decided_in_this_method": true, "net_moment_μB_per_formula_unit": 0.35, "magnetisation_T": 0.037, "site_moments_μB": {"V1": -1.53, "V2": [1.1, -1.24], "Cr": 2.4}, "spin_polarisation_at_fermi_level_percent": -20, "list_of_orders": [{"order": "the ground state's order (spins opposed in all of the V2–V2 pairs at 2.37 Å and all of the Cr–V1 pairs at 2.41 Å)", "energy_meV_per_magnetic_atom": -34}, {"order": "spins opposed in all of the V2–V2 pairs at 2.37 Å and half of the Cr–V1 pairs at 2.41 Å (1.0 μB on V)", "energy_meV_per_magnetic_atom": -0.6}, {"order": "spins opposed in none of the V2–V2 pairs at 2.37 Å and all of the Cr–V1 pairs at 2.41 Å (0.2 to 1.2 μB on V)", "energy_meV_per_magnetic_atom": 0}]}, "structure": {"cell": {"a": 4.801, "c": 4.822}, "sites": [["V", "1a", 0, 0, 0], ["V", "4k", 0.2535, 0.5, 0.2474], ["Cr", "1d", 0, 0, 0.5], ["Ga", "2g", 0, 0.5, 0.7485]], "relaxed_in": "r²SCAN", "starting_structure": "a calculated one from the Open Quantum Materials Database"}, "ground_state": {"method": "r²SCAN", "program": "dft", "energy_above_hull_meV_per_atom": 33}, "notes_on_the_results": {"notes": ["By their coarse meshes of k-points, the list's energies can be several meV off.", "The polarisation is averaged over about 0.1 eV, and is negative since it favours the minority spin.", "Spins are opposed in all of the V2–V2 pairs at 2.37 Å and in all of the Cr–V1 pairs at 2.41 Å.", "This is the lowest state found from 36 collinear starts. The list's distances and energies, per V or Cr atom, are from rougher runs with fewer k-points, on one structure close to the final one. With the two compared states relaxed and with the full k-points, this state lies 37 meV per V or Cr atom below the state that parallel spins led to. Some spins of a parallel start turned over by themselves, so there is no relaxed parallel state to compare with. The list leaves out further states, from +28 up.", "In its magnetic order, a distortion strains the crystal by up to 0.5% and shifts atoms by up to 0.06 Å, which is averaged out in the structure that is given."]}}